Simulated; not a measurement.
{"formula": "HfZrAu", "space_group": "P4/mmm", "property": "plasma frequency and Fermi velocity", "method": {"name": "r²SCAN", "program": "The DFT code and BoltzTraP2 26.3.1", "known_error": "In our tests on 28 metals, its plasma frequencies missed the measured ones by 13% in the median and were mostly too high, most of all in the magnets Fe and FeSn, at 1.7 and 2.6 times the measured."}, "notes": ["BoltzTraP2 interpolated the bands from 396 irreducible k-points. The sums over the Fermi surface are at 300 K, without spin–orbit coupling. The plasma frequency is Drude's, unscreened. All electrons are taken to have one mean free path λ, which isn't calculated. Correlations that make electrons heavier are left out."], "values": {"plasma_frequency_eV": 3.57, "rms_fermi_velocity_1e5_m_per_s": 5.24, "resistivity_times_mean_free_path_1e-16_ohm_m2": 21.8, "lowest_plasma_frequency_eV": 3.15, "highest_plasma_frequency_eV": 3.77, "resistivity_times_mean_free_path_along_best_axis_1e-16_ohm_m2": 19.6, "resistivity_times_mean_free_path_along_worst_axis_1e-16_ohm_m2": 28.5}, "structure": {"cell": {"a": 3.261, "c": 11.69}, "sites": [["Hf", "2g", 0, 0, 0.341], ["Zr", "2h", 0.5, 0.5, 0.1629], ["Au", "1a", 0, 0, 0], ["Au", "1d", 0.5, 0.5, 0.5]], "relaxed_in": "r²SCAN", "starting_structure": "a calculated one from the Open Quantum Materials Database"}, "ground_state": {"method": "r²SCAN", "program": "dft", "energy_above_hull_meV_per_atom": 5, "magnetic_order": "none"}, "notes_on_the_results": {"notes": ["The plasma frequency is 3.77 eV in the ab plane and 3.15 along c, with a root mean square of 3.57. On their own k-mesh, these sums have 0.37 states per eV and atom at the Fermi level.", "The resistivity times λ is 19.6 × 10⁻¹⁶ Ω m² in the ab plane and 28.5 along c, with a harmonic mean of 21.8.", "The remaining notes are on the crystal's structure and ground state.", "The crystal lies 5 meV per atom above another structure of this formula, one from OQMD in space group I4mm."]}, "run_times": {"this_property": ["r²SCAN single point with band energies, 2 runs (6 atoms, 392 k-points): 15 s (bands at 72 k-points) and 21 s (bands at 164 k-points) on 4 vCPUs (AMD EPYC).", "r²SCAN single point with band energies, 3 runs (6 atoms, 392 k-points): from 12 s (bands at 320 k-points) to 15 s (bands at 396 k-points) on 16 vCPUs (AMD EPYC), summing to 42 s.", "BoltzTraP2, band interpolation and Boltzmann transport, 3 runs (6 atoms): from 5 s (5 bands, 72 irreducible k-points) to 5 s (5 bands, 396 irreducible k-points) on 4 vCPUs (AMD EPYC), summing to 15 s.", "Together these used 15 vCPU-minutes."]}}